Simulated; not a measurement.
{"formula": "KY2AgS4", "space_group": "Cmcm", "property": "spin–orbit splittings at the band edges", "method": {"name": "r²SCAN with spin–orbit coupling", "program": "dft", "known_error": "In our tests on 11 semiconductors with no atom heavier than tellurium, r²SCAN's split-off energies were typically 5% under the measured ones (in Carrier and Wei, arXiv:cond-mat/0403409), while its gaps are usually too narrow, and its spin splittings have had only one test against measurement (Sakano et al., arXiv:1205.3005)."}, "notes": ["The bands, and so the gap, were made self-consistent with spin–orbit coupling, with no atom moved.", "The crystal has an inversion, which with time reversal keeps every level twofold, so no band's spins are split.", "Coordinates of k are in the reciprocal axes of the conventional cell.", "The remaining notes are on the crystal's structure and ground state.", "r²SCAN puts Cu's and Ag's filled d levels too high, so such a compound's gap is typically 0.6 to 1.1 eV too narrow, and can close."], "values": {"r²SCAN_gap_without_the_coupling_eV": 1.66, "r²SCAN_gap_with_the_coupling_eV": 1.66, "valence_top_at": "Γ", "conduction_bottom_at": "zone-boundary point k = (0, 1, 0)", "valence_spin_splitting_meV": 0, "valence_spin_splitting_coefficient_α_eV_Å": 0, "conduction_spin_splitting_meV": 0, "conduction_spin_splitting_coefficient_α_eV_Å": 0}, "structure": {"cell": {"a": 4.038, "b": 13.43, "c": 14.152}, "sites": [["K", "4c", 0, 0.1165, 0.25], ["Ag", "4c", 0, 0.8365, 0.25], ["Y", "8f", 0, 0.3678, 0.0651], ["S", "4a", 0, 0, 0], ["S", "4c", 0, 0.4443, 0.25], ["S", "8f", 0, 0.2648, 0.6024]], "relaxed_in": "r²SCAN", "starting_structure": "a calculated one, made by putting other elements into a structure from the Materials Project or the Crystallography Open Database and relaxing it with the learned potential PET-OMat"}, "ground_state": {"method": "r²SCAN", "program": "dft", "energy_above_hull_meV_per_atom": 26, "magnetic_order": "none"}, "notes_on_the_results": {"notes": ["Without the coupling, neither edge is a threefold level that lies clear of the other bands, so no split-off energy is given."]}, "run_times": {"this_property": ["r²SCAN+SOC single point with band energies (16 atoms, 24 k-points, with a search for the band edges over many further k-points): 18 s on 16 vCPUs (Intel Xeon)."]}}